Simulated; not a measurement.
{"formula": "MgHgS2", "space_group": "R3m", "property": "vacancy", "of": {"defect": "Hg vacancy", "charge": 0}, "method": {"name": "r²SCAN supercell, relaxed in a fixed cell", "program": "dft", "known_error": "In 25 pure metals the vacancy's energy was 0.3 eV from the measured one on average and up to 1.1 eV off, and five vacancies other than O's in compounds with a gap were 0.2 to 1.1 eV too low; no alloy or metallic compound was checked, and of magnetic compounds only two oxides, whose O vacancies were 0.3 and 0.9 eV too high."}, "notes": ["It is in a supercell of 64 atoms that repeats every 11.6 Å.", "In the compound the chemical potential of Hg is at most its element's, and wherever it is lower, the vacancy costs less by as much.", "Only the neutral defect was calculated, though in a crystal with a gap a charged one may cost less.", "The values leave out spin–orbit coupling."], "caution": "Some of these results are doubtful; see the notes after them.", "structure": {"cell": {"a": 4.107, "c": 19.958}, "sites": [["Mg", "3a", 0, 0, 0], ["Hg", "3a", 0, 0, 0.4967], ["S", "3a", 0, 0, 0.3685], ["S", "3a", 0, 0, 0.8772]], "relaxed_in": "r²SCAN", "starting_structure": "a calculated one from the Alexandria database"}, "values": {"formation_energy_with_its_atom_put_in_its_element_eV": 2.49, "element_as": "solid Hg (space group R-3m)", "change_of_net_moment_muB": 0.0}, "ground_state": {"method": "r²SCAN", "program": "dft", "energy_above_hull_meV_per_atom": 40, "magnetic_order": "none"}, "notes_on_the_results": {"notes": ["With no atom moved, it would take 3.40 eV in a run without spin, and perhaps far less with spin.", "Relaxing moves the nearest atoms: 4 S by between 0.69 Å inwards and 0.01 Å outwards. The distances that shorten by 0.4 Å or more, to under 3.6 Å, are 1 S–S from 4.11 to 2.11 Å and 2 S–S from 4.11 to 3.50 Å.", "The crystal's gap in r²SCAN is 1.13 eV, and the vacancy leaves no level deep in it, and no free electrons or holes.", "A learned potential (PET-OMat) gave DFT its first guess. It also pushed the atoms around this vacancy to look for other minima, and the lowest that it reached in that way led DFT to the form that counts. Such a search can miss a still lower one. Two further starting structures for DFT had a new bond between two of the vacancy's anions. Those gave no clearly lower form. Also relaxed: the same site from its first guess, 0.44 eV higher (its largest move is S's 0.25 Å); the same site from a starting structure with bonded anions, 0.60 eV higher (its largest move is S's 1.43 Å and its shortest new contact is S–S at 2.11 Å).", "The remaining notes are on the crystal's structure and ground state.", "Another structure of this formula, one from Alexandria in space group Pna2_1, lies 5 meV per atom below the crystal.", "Without spin–orbit coupling, a narrow gap in r²SCAN of a compound of Sb, Te, Hg or Tl can be too wide as well as too narrow."]}, "run_times": {"this_property": ["The learned potential PET-OMat, relaxations of a supercell with a vacancy (63 atoms, 1 defect position): 46 s on 16 vCPUs (AMD EPYC).", "r²SCAN relaxation in a fixed cell, 6 runs (4 k-points): from 15 s (63 atoms, 5 steps) to 35 s (63 atoms, 10 steps) on 16 vCPUs (AMD EPYC), summing to 2.3 min.", "r²SCAN single point, 9 runs (63 atoms): from 18 s (4 k-points, spin-polarised) to 45 s (3×3×3 k-mesh) on 16 vCPUs (AMD EPYC), summing to 3.6 min.", "r²SCAN single point, 2 runs: 12 s (4 atoms, 432 k-points) and 29 s (63 atoms, 4 k-points) on 4 vCPUs (AMD EPYC).", "Together these used 1.8 vCPU-hours.", "Its runs, timed or not, include those on the perfect crystal, but not any shared ones behind its element's energy."]}}